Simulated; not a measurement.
{"formula": "ZrIn2", "space_group": "I4_1/amd", "property": "surface energy and work function", "of": {"face": "(0 0 1)", "termination": "In, with Zr at 0.30 Å beneath it as cut"}, "method": {"name": "r²SCAN on a slab", "program": "dft", "known_error": "In our r²SCAN tests, work functions were 0.2 eV too low on average and up to 0.7 (37 faces of 16 crystals), and five elements' mean surface energies within 21% of measurement; compounds' are untested."}, "notes": ["The surface stress is rough: in our test on one face of a metal, it went from 0.8 to 1.9 N/m with the mesh and the thickness.", "The cut breaks 20.6 Zr–In (3.20 Å), 10.3 In–In (2.99 Å) and 10.3 Zr–Zr (3.42 Å) bonds per nm², for the two new faces together.", "The slab is bare and stoichiometric. A learned potential (PET-OMat) chose its cut and starting positions, from which r²SCAN relaxed it. A reconstruction may have been missed, and no other thickness was tried."], "structure": {"origin_choice": 2, "cell": {"a": 4.406, "c": 27.369}, "sites": [["Zr", "8e", 0, 0.25, 0.2979], ["In", "8e", 0, 0.25, 0.1246], ["In", "8e", 0, 0.25, 0.787]], "relaxed_in": "r²SCAN", "starting_structure": "a calculated one from the Materials Project", "slab": {"atoms": 12, "thickness_A": 13.7, "surface_cell": {"a": 4.41, "b": 4.41, "gamma": 90.0}}}, "values": {"surface_energy_J_per_m2": 1.1, "work_function_eV": 3.86, "tensile_surface_stress_averaged_over_directions_N_per_m": 2.3, "outer_atoms_move_out_from_slab_middle_A": {"In": 0.13}}, "ground_state": {"method": "r²SCAN", "program": "dft", "energy_above_hull_meV_per_atom": 0, "magnetic_order": "none"}, "run_times": {"this_property": ["The learned potential PET-OMat, first guess at the structure, which DFT may not use (12 atoms): 14 s on 4 vCPUs (AMD EPYC).", "The learned potential PET-OMat, screening and relaxations of candidate slabs, 3 runs (at most 112 atoms): from 32 s (1 face) to 2.0 min (14 faces) on 16 vCPUs, summing to 3.5 min.", "r²SCAN relaxation in a fixed cell (48 atoms, 18 k-points, cell with vacuum, 5 steps): 4 s on one H100 GPU.", "r²SCAN single point, 2 runs: 2.0 min (12 atoms, 845 k-points) and 2.9 min (48 atoms, 36 k-points, cell with vacuum) on 4 vCPUs (Intel Xeon).", "r²SCAN single point (12 atoms, 936 k-points): 5 s on one H100 GPU.", "r²SCAN relaxation in a fixed cell, 2 runs (cell with vacuum): 11 s (12 atoms, 81 k-points, 4 steps) and 72 s (36 atoms, 27 k-points, 6 steps) on 16 vCPUs (AMD EPYC).", "r²SCAN single point, 3 runs: from 14 s (12 atoms, 169 k-points, cell with vacuum) to 66 s (36 atoms, 52 k-points, cell with vacuum) on 16 vCPUs (AMD EPYC), summing to 1.8 min.", "Together these used 2.1 vCPU-hours and 9 s of an H100.", "These runs were for 3 cuts of its faces together."]}}